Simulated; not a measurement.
{"formula": "CuGeO3", "space_group": "C2/m", "property": "one free layer's structure and bands, and the energy to peel it off the crystal", "method": {"name": "r²SCAN+rVV10, with HSE06 for the gap that is marked so", "program": "dft", "known_error": "Layers with moments or a Hubbard U are all but untested against measurement, and in our tests of r²SCAN+rVV10 on others its exfoliation energies lay within the wide scatter of measurements for three crystals and 35% under the one measurement for a fourth, the gaps of 11 monolayers were on average a fifth narrower than tunnelling spectra give on a substrate (which itself narrows them), and the ionisation energies of three dichalcogenides were within 0.15 eV of the usual values on a substrate, so that with the narrow gaps their affinities came out 0.4 to 0.6 eV too large, while wide-gap BN's ionisation energy was 1.5 eV too small. Those tests were all without HSE06."}, "notes": ["Energies are for each Å² that the layer has in the crystal.", "The gap is called direct or indirect in the zone of the layer's magnetic cell.", "Here k is in the reciprocal vectors of the layer's cell.", "The layer's values leave out spin–orbit coupling.", "The free layer keeps the order of spins that it has within the crystal, and no other was tried.", "The shortest contact between the crystal's layers is O–O.", "The layer was relaxed with about 14 Å of vacuum between its images, keeping its symmetry, and wasn't tested for distortions or unstable vibrations. Its cell is converged to about 0.3% by its stress, with any steps made between relaxations in fixed cells.", "The space group and the ground state are the bulk crystal's, as are the sizes of the errors in the later notes, though their warnings about the method hold for the layer too.", "The remaining notes are on the crystal's structure and ground state.", "Without a U, the gap in r²SCAN+rVV10 of a compound with moments on an open d shell can be several times too narrow.", "r²SCAN+rVV10 can choose the wrong magnetic order, or give one to a crystal that really has none."], "caution": "Some of these results are doubtful; see the notes after them.", "values": {"exfoliation_energy_meV_per_Å2": 28.2, "exfoliation_energy_meV_per_atom": 47, "layer_band_gap_eV": 1.59, "layer_gap_is_direct": false, "layer_least_direct_gap_eV": 1.76, "layer_valence_top_at": "a point near k = (0.26, 0)", "layer_conduction_bottom_at": "a point near k = (0.24, −0.44)", "layer_band_gap_hse06_eV": 3.99, "layer_ionisation_energy_eV": 7.17, "layer_electron_affinity_eV": 5.58, "layer_magnetic_order": "antiferromagnetic", "layer_thickness_between_outermost_nuclei_Å": 6.27, "layer_strain_when_freed_percent": {"least": -3.6, "greatest": -1.5}, "layer_spacing_in_the_crystal_Å": 6.66, "shortest_contact_between_layers_Å": 2.69}, "structure": {"free_layer": {"layer_group_in_its_standard_setting": "c2/m11", "cell": {"a": 5.647, "b": 5.856, "gamma": 104.99}, "columns": ["element", "x", "y", "height_Å", "moment_within_its_sphere_μB"], "atoms": [["Cu", 0.7405, 0.4351, -0.527, 0.68], ["Cu", 0.7405, 0.9351, -0.527, -0.68], ["Cu", 0.2581, 0.0642, 0.527, 0.68], ["Cu", 0.2581, 0.5642, 0.527, -0.68], ["Ge", 0.1418, 0.2853, -2.23, 0.0], ["Ge", 0.1418, 0.7853, -2.23, 0.0], ["Ge", 0.8568, 0.214, 2.23, 0.0], ["Ge", 0.8568, 0.714, 2.23, 0.0], ["O", 0.2029, 0.0505, -3.136, 0.0], ["O", 0.2029, 0.5505, -3.136, 0.0], ["O", 0.8342, 0.2086, -1.692, 0.0], ["O", 0.8342, 0.7086, -1.692, 0.0], ["O", 0.3248, 0.3309, -0.76, 0.0], ["O", 0.3248, 0.8309, -0.76, 0.0], ["O", 0.6738, 0.1684, 0.76, 0.0], ["O", 0.6738, 0.6684, 0.76, 0.0], ["O", 0.1644, 0.2907, 1.692, 0.0], ["O", 0.1644, 0.7907, 1.692, 0.0], ["O", 0.7957, 0.4488, 3.136, 0.0], ["O", 0.7957, 0.9488, 3.136, 0.0]], "relaxed_in": "r²SCAN+rVV10"}, "bulk_crystal": {"cell": {"a": 11.314, "b": 2.972, "c": 6.796, "beta": 101.64}, "sites": [["Cu", "4i", 0.1202, 0, 0.4231], ["Ge", "4i", 0.3878, 0, 0.173], ["O", "4i", 0.1487, 0, 0.9632], ["O", "4i", 0.3199, 0, 0.3864], ["O", "4i", 0.4543, 0, 0.7399]], "relaxed_in": "r²SCAN+rVV10", "starting_structure": "a calculated one from the Alexandria database"}}, "ground_state": {"method": "r²SCAN+rVV10", "program": "dft", "energy_above_hull_meV_per_atom": 93, "magnetic_order": "antiferromagnetic"}, "notes_on_the_results": {"notes": ["Where the edges lie is less sure than the gap, since other valleys may come close.", "In HSE06, by the DFT code, at the same positions and without spin–orbit coupling, the layer's gap is 3.99 eV. The crystal's gap in HSE06 is 3.94 eV.", "The cell given is the layer's magnetic one, with 2 times the area of its chemical cell.", "The remaining notes are on the crystal's structure and ground state.", "Another structure of this formula, a measured one (COD 1539510) in space group Pmma, lies 32 meV per atom below the crystal."]}, "run_times": {"this_property": ["r²SCAN+rVV10 single point, 11 runs (20 atoms, spin-polarised): from 8 s to 15 s (both of those: 4×4×4 k-mesh) on 16 vCPUs (AMD EPYC), summing to 2.2 min.", "r²SCAN+rVV10 relaxation in a fixed cell, 6 runs (20 atoms, 16 k-points, spin-polarised, cell with vacuum): from 17 s (5 steps) to 40 s (4 steps) on 16 vCPUs, summing to 2.3 min.", "r²SCAN+rVV10 single point with band energies, 3 runs (20 atoms, 16 k-points, spin-polarised, cell with vacuum): from 15 s (bands at 15 k-points) to 37 s (bands at 80 k-points) on 16 vCPUs (AMD EPYC), summing to 79 s.", "HSE06 single point with band energies (20 atoms, 16 k-points, bands at 2 k-points, spin-polarised, cell with vacuum): 50 s on 32 vCPUs (AMD EPYC).", "HSE06 single point with band energies (20 atoms, 36 k-points, bands at 6 k-points, spin-polarised): 42 s on 16 vCPUs (AMD EPYC).", "Together these used 2.2 vCPU-hours."]}}